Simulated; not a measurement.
{"formula": "Ti6Ga2O", "space_group": "Fm-3m", "property": "relaxed structure and formation energy", "method": {"name": "r²SCAN", "program": "dft", "known_error": "On alloys and other crystals with few anions or none in our tests, it missed measured formation enthalpies by 0.05 eV per atom and volumes by 1.5% on average. Its competing phases and elements may have used one too. Put on one zero, their energies agreed within 0.13 meV per atom in nine of ten, but about one magnetic run in fifty ended in another state."}, "notes": ["A learned potential took the relaxation's first steps, and DFT finished it. No distortion of lower symmetry was looked for, except any that an order of spins or orbitals brings, so the crystal may be unstable against one.", "The hull is built from a list of measured and predicted phases of these elements, in the same method. Most of those were relaxed by a learned potential and then loosely by DFT, which in a few left the potential's cell as it was.", "In our tests the cohesive energies of 22 transition metals missed by 0.4 eV per atom on average, and a compound carries its elements' errors in proportion.", "The formation energy is relative to ω-Ti (lower in r²SCAN than its usual form), α-Ga and O₂ molecules.", "Our list of phases has no other structure of this formula, so none was compared.", "In an intermetallic compound, boride, carbide or silicide of a transition metal, the gap in r²SCAN can be too wide as well as too narrow."], "caution": "Some of these results are doubtful; see the notes after them.", "structure": {"cell": {"a": 8.091}, "sites": [["Ti", "24e", 0.2597, 0, 0], ["Ga", "8c", 0.25, 0.25, 0.25], ["O", "4a", 0, 0, 0]], "relaxed_in": "r²SCAN", "before_relaxation": {"source": "a calculated one from the Alexandria database", "space_group": "Fm-3m", "cell": {"a": 8.135}, "sites": [["Ti", "24e", 0.2597, 0, 0], ["Ga", "8c", 0.25, 0.25, 0.25], ["O", "4a", 0, 0, 0]]}}, "values": {"formation_energy_eV_per_atom": -0.95, "energy_above_hull_meV_per_atom": 27, "cohesive_energy_eV_per_atom": 5.02, "band_gap_eV": 0.13, "gap_is_direct": false, "least_direct_gap_eV": 0.21, "density_g_per_cm3": 5.55, "volume_Å3_per_atom": 14.71, "magnetic_order": "none", "dimensions_of_bonding": 3, "is_polar": false, "nearest_neighbours_Å": {"Ti–O": 2.1, "Ti–Ga": 2.86}, "neighbours": {"Ti": "1 O at 2.10 Å, 8 Ti (4 at 2.75 and 4 at 2.97 Å) and 4 Ga at 2.86 Å", "Ga": "12 Ti at 2.86 Å [cuboctahedron]", "O": "6 Ti at 2.10 Å [OTi₆ octahedron]"}, "lowest_mixture_of_other_formulas": [{"formula": "Ti5Ga3", "space_group": "I4/mcm", "share_of_atoms": 0.533, "formation_energy_eV_per_atom": -0.507, "structure_is_from": "the Materials Project"}, {"formula": "Ti3O", "space_group": "Cmmm", "share_of_atoms": 0.356, "formation_energy_eV_per_atom": -1.531, "structure_is_from": "our own calculations"}, {"formula": "Ti3GaO", "space_group": "Cmcm", "share_of_atoms": 0.111, "formation_energy_eV_per_atom": -1.455, "structure_is_from": "OQMD"}], "energy_above_that_mixture_meV_per_atom": 27}, "notes_on_the_results": {"notes": ["With a gap as narrow as this crystal's, r²SCAN can put the wrong valley lowest, as it does in Ge.", "The Ti₃O in the mixture lies 6 meV per atom below a measured form, which is in space group P-31c (COD 1529954).", "The relaxed crystal is itself among the listed phases, one from Alexandria.", "No moments survive from a start with parallel spins.", "The band gap is indirect, from X to a point near k = (0.69, 0.69, 0). The least direct gap lies at a point near k = (0.71, 0.71, 0). Here k is in the reciprocal axes of the conventional cell."]}, "run_times": {"relaxation_and_ground_state": ["The learned potential PET-MAD, first guess at the structure, which DFT may not use (9 atoms): 11 s on 4 vCPUs (Intel Xeon).", "r²SCAN single point, 5 runs (9 atoms): from 4 s (7×7×7 k-mesh) to 9 s (4×4×4 k-mesh, spin-polarised) on 4 vCPUs, summing to 28 s.", "r²SCAN relaxation (9 atoms, 5×5×5 k-mesh, 6 steps): 6 s on 4 vCPUs (AMD EPYC 9R45).", "r²SCAN single point with band energies, 4 runs (9 atoms, 6×6×6 k-mesh): from 3 s (bands at 24 k-points) to 9 s (bands at 33 k-points) on 4 vCPUs, summing to 21 s.", "Together these used 4.4 vCPU-minutes."]}}